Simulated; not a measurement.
{"formula": "WMo2Te4Se2", "space_group": "P3m1", "property": "orbital make-up of the electronic states", "method": {"name": "r²SCAN+rVV10, with Löwdin's projections of the states", "program": "our DFT code", "known_error": "In our tests on 61 crystals, our DFT code and VASP agreed within 0.05 eV on a centre and 1 point on a share nine times in ten, but another choice of orbitals often changes a share by 10 to 60% of itself, and typically moves a centre by 0.1 eV, or by 0.3 for an early metal's d and 0.7 for a metal's p."}, "notes": ["Our DFT code projects the states on free atoms' orbitals, made orthogonal by Löwdin's method, and our own script averages over energy, so counts and shares are approximate.", "A shell's centre is the mean energy of the middle 80% of its filled states, over all its element's atoms, and its marks are the means around their 10% and 90% points. Its count includes its share of the bonds, so a formally empty shell has one too.", "Energies are from the valence-band top, and states are counted down to −17 eV. A shell may have gaps between its marks, so its centre is a mean and needn't be a level. Weight in a distant band can pull a mark far out, and the centre too.", "The shares of the highest filled and the lowest empty state are means over any states that are degenerate with them. Those within 0.3 eV can differ, since a flatter band nearby can outweigh that state.", "The rest of the states lies in shells that aren't named, such as most elements' outer s, or in no orbital, as between the atoms. Most metals' empty p shells aren't projected on, so their neighbours' counts and shares take in part of that weight.", "These states are calculated without spin–orbit coupling, which would split Se 4p, Te 5p and W 5d.", "The remaining notes are on the crystal's structure and ground state.", "Without spin–orbit coupling, a narrow gap in r²SCAN+rVV10 of a compound of Sb, Te, Hg or Tl can be too wide as well as too narrow."], "structure": {"cell": {"a": 3.451, "c": 21.477}, "sites": [["W", "1a", 0, 0, 0], ["Mo", "1a", 0, 0, 0.348], ["Mo", "1b", "1/3", "2/3", 0.6826], ["Te", "1a", 0, 0, 0.5974], ["Te", "1a", 0, 0, 0.7677], ["Te", "1b", "1/3", "2/3", 0.2629], ["Te", "1b", "1/3", "2/3", 0.4332], ["Se", "1b", "1/3", "2/3", 0.0752], ["Se", "1b", "1/3", "2/3", 0.9248]], "relaxed_in": "r²SCAN+rVV10", "starting_structure": "a calculated one from the Alexandria database"}, "values": {"filled_shells": {"W 5d": {"electrons_per_atom": 4.9, "centre_eV": -3.24, "lower_mark_eV": null, "upper_mark_eV": -1.0}, "Mo 4d": {"electrons_per_atom": 5.5, "centre_eV": -2.25, "lower_mark_eV": -6.2, "upper_mark_eV": -0.4}, "Te 5s": {"electrons_per_atom": 1.8, "centre_eV": -11.28, "lower_mark_eV": -12.6, "upper_mark_eV": -6.6}, "Te 5p": {"electrons_per_atom": 4.1, "centre_eV": -3.08, "lower_mark_eV": -5.4, "upper_mark_eV": -0.8}, "Se 4p": {"electrons_per_atom": 4.3, "centre_eV": -3.86, "lower_mark_eV": -6.1, "upper_mark_eV": -1.8}}, "shares_within_0.3_eV_of_the_valence_band_top_percent": {"Mo 4d": 55, "Te 5p": 35, "W 5d": 4, "Se 4p": 1, "Te 5s": 1, "the rest": 4}, "shares_within_0.3_eV_of_the_conduction_band_bottom_percent": {"W 5d": 85, "Se 4p": 6, "the rest": 9}, "shares_of_the_highest_filled_state_percent": {"Mo 4d": 83, "Te 5p": 15, "W 5d": 1, "the rest": 2}, "shares_of_the_lowest_empty_state_percent": {"W 5d": 85, "Se 4p": 4, "the rest": 11}}, "ground_state": {"method": "r²SCAN+rVV10", "program": "our DFT code", "energy_above_hull_meV_per_atom": 42, "magnetic_order": "none"}, "notes_on_the_results": {"notes": ["Part of W 5d lies far down, among the s bands, which pull its lower mark down to −7.9 eV, so that isn't given as a value."]}, "run_times": {"this_property": ["Our DFT code, r²SCAN+rVV10 single point with density of states (9 atoms, 300 k-points, 1,083-point k-mesh for the density of states): 29 s on 16 vCPUs (AMD EPYC)."]}}